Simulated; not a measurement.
{"formula": "Bi2MoO6", "space_group": "I-42m", "property": "effective masses", "method": {"name": "r²SCAN without spin–orbit coupling or phonons, as the bare bands' conductivity masses, averaged over each edge's carriers at 300 K", "program": "The DFT code and BoltzTraP2 26.3.1"}, "notes": ["A carrier's mass is the harmonic mean over directions.", "The distance to the next band is the least at one k-point, among the states within 0.1 eV of the edge.", "Spin–orbit coupling on its heavy atoms can change the masses markedly.", "Coordinates of k are in the reciprocal axes of the conventional cell.", "The remaining notes are on the crystal's structure and ground state.", "With spin–orbit coupling a gap in r²SCAN is usually too narrow, so it needn't be nearer the real one than the gap without."], "caution": "Some of these results are doubtful; see the notes after them.", "structure": {"cell": {"a": 4.207, "c": 15.902}, "sites": [["Bi", "4e", 0, 0, 0.3195], ["Mo", "2a", 0, 0, 0], ["O", "4d", 0, 0.5, 0.25], ["O", "8i", 0.2349, 0.2349, 0.0677]], "relaxed_in": "r²SCAN", "starting_structure": "a calculated one from the Alexandria database"}, "values": {"electron_mass_mₑ": 0.86, "electron_masses_by_direction_mₑ": {"in the ab plane": 0.91, "along c": 0.76}, "electron_density_of_states_mass_mₑ": 2.0, "effective_density_of_conduction_states_at_300_K_per_cm3": 7.4e+19, "conduction_bottom_at": "near k = (0.29, 0.29, 0)", "distance_to_the_next_conduction_band_eV": 0.69, "hole_mass_mₑ": 5.5, "hole_masses_by_direction_mₑ": {"in the ab plane": 3.9, "along c": 41}, "hole_density_of_states_mass_mₑ": 20, "effective_density_of_valence_states_at_300_K_per_cm3": 2.2e+21, "valence_top_at": "near k = (0.36, 0, 0.76)", "distance_to_the_next_valence_band_eV": 0.02}, "ground_state": {"method": "r²SCAN", "program": "dft", "energy_above_hull_meV_per_atom": 116, "magnetic_order": "none"}, "notes_on_the_results": {"notes": ["The remaining notes are on the crystal's structure and ground state.", "The crystal lies 116 meV per atom above another structure of this formula, a measured one (COD 9011351) in space group Pca2_1.", "Without spin–orbit coupling, a wide gap in r²SCAN of an oxide of Bi is typically within about 10% of the measured edge of absorption."], "on_the_method": {"known_error": "We have no test on bands as narrow as its holes', whose masses depend strongly on the functional, and whose real carriers often hop as small polarons."}}, "run_times": {"this_property": ["r²SCAN single point with band energies, 2 runs (9 atoms, 64 k-points): 3 s (bands at 2 k-points) and 6 s (bands at 48 k-points) on 4 vCPUs (AMD EPYC).", "r²SCAN single point with band energies, 4 runs (9 atoms, 64 k-points): from 11 s (bands at 258 k-points) to 24 s (bands at 320 k-points) on 16 vCPUs, summing to 71 s.", "BoltzTraP2, band interpolation and Boltzmann transport (9 atoms, 3 bands, 536 irreducible k-points): 9 s on 4 vCPUs (Intel Xeon).", "Together these used 20 vCPU-minutes."]}}